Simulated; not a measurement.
{"formula": "MgSn2O3", "space_group": "Pnma", "property": "point defect", "of": {"defect": "Ce on Sn's site", "site": ["Sn", "4c", 0.3571, 0.25, 0.8326]}, "method": {"name": "r²SCAN supercell at one k-point, searched from several starting structures in PBEsol, corrected for its size, and set against HSE06's band edges", "program": "VASP 6.6.1, with our DFT code for the band edges and the permittivity, and pydefect 0.10.1 for the correction", "known_error": "Levels of a 4f shell weren't checked against measurement, but in r²SCAN Eu's lay 1.1 and 2.9 eV nearer the valence band, in two crystals, than an empirical model of spectra puts them; formation energies were 0.5 eV off for Schottky and Frenkel pairs, nearly all in halides, and a like calculation of neutral oxygen vacancies was 0.8 eV off."}, "notes": ["Where Ce has a partly filled d or f shell, its levels are less sure, since r²SCAN misplaces such a shell. Spin–orbit coupling is left out, though it is strong in the f shell of Ce.", "The remaining notes are on the crystal's structure and ground state.", "The gap in r²SCAN is typically 20 to 30% too narrow, by our tests."], "caution": "Some of these results are doubtful; see the notes after them.", "structure": {"cell": {"a": 6.298, "b": 3.62, "c": 16.485}, "sites": [["Mg", "4c", 0.2205, 0.25, 0.1681], ["Sn", "4c", 0.2677, 0.25, 0.5037], ["Sn", "4c", 0.3571, 0.25, 0.8326], ["O", "4c", 0.0409, 0.25, 0.2675], ["O", "4c", 0.088, 0.25, 0.0513], ["O", "4c", 0.1771, 0.25, 0.6346]], "relaxed_in": "r²SCAN", "starting_structure": "a calculated one from the Open Quantum Materials Database"}, "values": {"host_band_gap_eV": 1.62, "stable_charges": [1, -1], "transition_levels": [{"charges": "+1/-1", "above_valence_band_eV": 1.45, "below_conduction_band_eV": 0.17}], "formation_energy_with_fermi_level_at_valence_band_top_eV": {"+2": 1.53, "+1": 1.25, "0": 2.81, "-1": 4.15, "-2": 6.13}, "formation_energy_with_fermi_level_in_mid_gap_eV": 2.06, "growth_for_these_energies": {"favours_the_defect": "most", "chemical_potentials_from_elements_at_0_K_eV": {"Ce": -5.54, "Sn": 0.0}, "in_equilibrium_with": ["the phases into which the crystal would decompose, in its place", "solid SnO₂ from the Materials Project", "solid CeO₂ from the Materials Project"]}, "unpaired_electrons": {"+1": 1, "-1": 1}, "capture_of_a_carrier": {"charge_before": -1, "captures": "hole", "zero_phonon_line_eV": 1.34, "relaxation_energy_eV": 0.14, "mean_phonon_energy_meV": null, "huang_rhys_factor": null, "classical_barrier_to_nonradiative_capture_eV": null, "emission_peak_if_radiative_eV": 1.2, "emission_width_at_300_K_eV": 0.2}}, "ground_state": {"method": "r²SCAN", "program": "our DFT code", "energy_above_hull_meV_per_atom": 101, "magnetic_order": "none"}, "notes_on_the_results": {"notes": ["Charges from +2 to −2 were calculated, in a supercell of 96 atoms whose images lie 9.6 Å apart. There, at one mean-value k-point, away from Γ, VASP relaxed 22 defect structures with PBEsol, and then, with r²SCAN, the best at each charge that the defect held. A relaxation stops, often at its first step in the second functional, once it is predicted to gain under 4 meV more in the first or 8 meV in the second, and that gain is counted. One that runs out of steps may have up to 50 meV left. The size correction (after Kumagai and Oba) uses a static permittivity of 12 to 20 by axis. Of two sites it is on the one that is lowest at a charge of +2, by 0.02 eV in PBEsol. Its other charges were started only there, and on another site its levels may differ.", "Aligned by the mean electrostatic potential, HSE06's valence-band top lies 0.23 eV below r²SCAN's, and its conduction-band bottom 0.12 eV above r²SCAN's, whose gap is 1.27 eV with the supercell's settings. These values leave out spin–orbit coupling, which hardly changes the ground state's gap. Unless it is said below, a deep level stays put while those edges move, so its depth changes by that edge's shift.", "The level (+1/−1) takes more than one electron at once (negative U), and there the charge 0 lies 0.12 eV higher.", "At a charge of +1, with one unpaired electron and 97% of the atoms' spin on one Ce, it has 3 O at 2.28 to 2.32 Å, where Sn had 3 O at 2.09 to 2.20 Å, and lies 0.4 Å off the site. At a charge of −1, with one unpaired electron and 84% of the atoms' spin on one Ce, it has 5 O at 2.42 Å, where Sn had 3 O at 2.09 to 2.20 Å, and lies 0.4 Å off the site, and 2 O atoms have moved 0.7 to 0.8 Å towards the defect's site.", "These energies put the crystal 101 meV per atom above its competing phases of other formulas, so it is taken as level with them, which narrows the chemical potentials' range or fixes them.", "At a charge of −1 the defect can capture a hole from the valence-band top, which frees 1.34 eV. The atoms then move, by 7.2 amu^½ Å in mass-weighted distance, and give 0.14 eV to phonons, so the emission peaks at 1.20 eV. Of that relaxation, 0.08 eV is the correction for the cell's size, mostly for the ions' polarisation beyond it. The motion and its forces are only those within the cell. They relax too little within the cell for the phonons' energy to be told from noise, but by a classical estimate the band is 0.20 eV wide at half its height at 300 K. As it came, that energy is 89 meV, for a Huang–Rhys factor of 1.6, which is only for information. The two states' parabolas cross 2.6 eV up, which is the classical barrier to capture without light. Any error in HSE06's gap passes into these energies. This capture is at the level (0/−1), 1.34 eV above the valence-band top and 0.29 eV below the conduction-band bottom. That isn't among the levels above, since the state at a charge of 0 misses being stable by 0.12 eV where it comes nearest. In that state, with two unpaired electrons and 77% of the atoms' spin on one Ce, it has 3 O at 2.33 Å, where Sn had 3 O at 2.09 to 2.20 Å, and lies 0.3 Å off the site. This isn't the light of a transition within Ce's own d or f shells, which wasn't calculated. With so little relaxation the barrier can't be told from noise either. In our tests in GaN, this method's emission peaks were 0.15 to 0.9 eV too low.", "O₂ is taken as no richer than at 1000 K and 1 bar, and all else is at 0 K. No growth is in equilibrium with so unstable a crystal. Its own atoms' chemical potentials are on average 0.10 eV higher than those that are used, and one element's may be many times that, which would shift the formation energies, but not the levels.", "At a charge of −2, where it isn't stable, the last carriers may be the band's own, which only so small a cell holds near the defect. Each charge's spin was chosen at a k-point that splits degenerate levels, and in PBEsol unless another came close there, so a higher one may be the true one. Only the nearest neighbours are listed, so longer bonds may be left out."]}, "run_times": {"this_property": ["Our DFT code, r²SCAN single point (24 atoms, 30 k-points): 14 s on 4 vCPUs (AMD EPYC).", "Our DFT code, HSE06 single point with band energies (24 atoms, 64 k-points, bands at 1 k-point): 2.7 min on 32 vCPUs (AMD EPYC).", "Our DFT code, r²SCAN single point with band energies (24 atoms, 64 k-points, bands at 4 k-points): 30 s on 4 vCPUs (AMD EPYC).", "Our DFT code, r²SCAN DFPT Γ-point phonons, permittivity and Born charges with their ground state (24 atoms, 48 k-points, 231-point k-mesh for the density and further k-points of its own for the field's response): 4.8 min on 16 vCPUs (AMD EPYC).", "pydefect, finite-size charge corrections, 21 runs: 2 to 4 s each on 4 vCPUs, summing to 50 s.", "Its runs, timed or not, include those on the perfect crystal, and any on an element, but not those behind its hull of competing phases."]}}